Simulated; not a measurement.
{"formula": "C4H4Cl6Ga2N2", "space_group": "P2_1/c", "property": "electric field gradients and quadrupole couplings", "method": {"name": "r²SCAN+rVV10", "program": "dft", "known_error": "In our tests on 74 crystals, 83 quadrupole couplings of various elements lay typically 10% from the measured ones, and within 25% four times in five, though small ones can be far off."}, "notes": ["The gradients are for atoms at rest. Vzz is the tensor's principal value of largest size. A coupling is the size of eQVzz/h, for the isotope's tabulated quadrupole moment Q (Stone, IAEA, INDC(NDS)-0833, 2021). A site's number counts its element's sites in the structure's order.", "Our tests had no ²H, and no ¹⁴N in a molecule. Where water or a CH₃, NH₃ or NH₄ group turns, a measured coupling is an average, and can be far smaller.", "The remaining notes are on the crystal's structure and ground state.", "In a crystal of molecules, the gap in r²SCAN+rVV10 was typically 35 to 45% narrower than by G₀W₀ in our tests."], "caution": "Some of these results are doubtful; see the notes after them.", "structure": {"cell": {"a": 6.642, "b": 15.238, "c": 7.24, "beta": 118.69}, "sites": [["Ga", "4e", 0.247, 0.1295, 0.2817], ["C", "4e", 0.0594, 0.0834, 0.5646], ["C", "4e", 0.0463, 0.5313, 0.8507], ["N", "4e", 0.1037, 0.0515, 0.416], ["H", "4e", 0.1082, 0.1506, 0.6154], ["H", "4e", 0.0871, 0.5563, 0.7326], ["Cl", "4e", 0.0548, 0.6852, 0.4761], ["Cl", "4e", 0.4166, 0.036, 0.1787], ["Cl", "4e", 0.4645, 0.2157, 0.5308]], "relaxed_in": "r²SCAN+rVV10", "starting_structure": "a measured one from the Crystallography Open Database"}, "values": {"sites": {"Ga": {"Vzz_1e21_V_per_m2": 6.27, "asymmetry": 0.33, "isotope": "69Ga", "quadrupole_coupling_size_MHz": 25.9, "highest_NQR_line_MHz": 13.2}, "C1": {"Vzz_1e21_V_per_m2": 3.36, "asymmetry": 0.99}, "C2": {"Vzz_1e21_V_per_m2": 3.38, "asymmetry": 0.99}, "N": {"Vzz_1e21_V_per_m2": -5.78, "asymmetry": 0.37, "isotope": "14N", "quadrupole_coupling_size_MHz": 2.86, "highest_NQR_line_MHz": 2.41}, "H1": {"Vzz_1e21_V_per_m2": 2.69, "asymmetry": 0.09, "isotope": "2H", "quadrupole_coupling_size_MHz": 0.186, "highest_NQR_line_MHz": 0.143}, "H2": {"Vzz_1e21_V_per_m2": 2.66, "asymmetry": 0.08, "isotope": "2H", "quadrupole_coupling_size_MHz": 0.184, "highest_NQR_line_MHz": 0.142}, "Cl1": {"Vzz_1e21_V_per_m2": 17.9, "asymmetry": 0.08, "Vzz_axis": "towards a neighbouring Ga", "isotope": "35Cl", "quadrupole_coupling_size_MHz": 35.4, "highest_NQR_line_MHz": 17.7}, "Cl2": {"Vzz_1e21_V_per_m2": 17.5, "asymmetry": 0.03, "Vzz_axis": "towards a neighbouring Ga", "isotope": "35Cl", "quadrupole_coupling_size_MHz": 34.6, "highest_NQR_line_MHz": 17.3}, "Cl3": {"Vzz_1e21_V_per_m2": 18.9, "asymmetry": 0.03, "Vzz_axis": "towards a neighbouring Ga", "isotope": "35Cl", "quadrupole_coupling_size_MHz": 37.4, "highest_NQR_line_MHz": 18.7}}}, "ground_state": {"method": "r²SCAN+rVV10", "program": "dft", "energy_above_hull_meV_per_atom": 150, "magnetic_order": "none"}, "notes_on_the_results": {"notes": ["By Löwdin's projections, Cl1's p orbital along the axis of Vzz holds 1.61 electrons, and the two across it 1.91 each on average; Cl2's p orbital along the axis of Vzz holds 1.62 electrons, and the two across it 1.92 each on average; Cl3's p orbital along the axis of Vzz holds 1.60 electrons, and the two across it 1.91 each on average. These counts move charge from anions to cations, so they compare only between sites with like neighbours, and to about 0.03 electron. In our tests such counts followed large changes of a gradient, but not always those of about 10%.", "Where the asymmetry is near 1, Vzz's sign and axis say little."]}, "run_times": {"this_property": ["r²SCAN+rVV10 single point with electric field gradients (36 atoms, 60 k-points): 23 s on 16 vCPUs (AMD EPYC).", "r²SCAN+rVV10 single point (36 atoms, 60 k-points): 29 s on 16 vCPUs (Intel Xeon).", "Together these used 14 vCPU-minutes."]}}